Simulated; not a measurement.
{"formula": "SrThAs2", "space_group": "R-3m", "property": "refractive index and optical absorption", "method": {"name": "r²SCAN+rVV10 by independent particles, moved to HSE06's gap, without excitons, local fields, phonons or spin–orbit coupling", "program": "dft", "known_error": "In our tests on 54 crystals with direct gaps over 1.2 eV, it missed the refractive index measured below the gap by 3% on average, while Abbe numbers were about a quarter too high, and absorption near the edge was often only half the measured."}, "notes": ["Coordinates of k are in the reciprocal axes of the conventional cell.", "The remaining notes are on the crystal's structure and ground state.", "With spin–orbit coupling a gap in r²SCAN+rVV10 is usually too narrow, so it needn't be nearer the real one than the gap without."], "caution": "Some of these results are doubtful; see the notes after them.", "values": {"refractive_index_at_long_wavelengths": 3.36, "electronic_permittivity": 11.3, "refractive_index_at_589_nm": 3.47, "refractive_index_at_589_nm_by_polarisation": {"across c": 3.63, "along c": 3.13}, "birefringence_at_long_wavelengths": 0.258, "birefringence_at_589_nm": 0.504, "abbe_number": null, "onset_of_direct_absorption_at_1_per_μm_eV": 1.17, "onset_above_band_gap_eV": 0.43, "onset_of_direct_absorption_at_10_per_μm_eV": 1.39, "direct_absorption_at_589_nm_per_μm": 23, "efficiency_of_an_ideal_solar_cell_0.5_μm_thick_by_direct_absorption_percent": 17.0}, "structure": {"cell": {"a": 4.347, "c": 21.483}, "sites": [["Sr", "3a", 0, 0, 0], ["Th", "3b", 0, 0, 0.5], ["As", "6c", 0, 0, 0.2425]], "relaxed_in": "r²SCAN+rVV10", "starting_structure": "a calculated one from the Alexandria database"}, "ground_state": {"method": "r²SCAN+rVV10", "program": "dft", "energy_above_hull_meV_per_atom": 0, "magnetic_order": "none"}, "notes_on_the_results": {"notes": ["Every transition is moved up by 0.21 eV, which makes the least direct gap 1.16 eV, as in HSE06. The band gap in HSE06 is 0.74 eV, and without phonons nothing is absorbed between the two.", "The transition across r²SCAN+rVV10's least direct gap, at the zone-boundary point k = (0, 0.5, 1), is allowed: its Kane energy 2|p|²/m is 1.55 eV, as a mean over polarisations (2.3 across c and 0.00 along c). Another strong transition lies only 0.11 eV higher, and isn't counted.", "Some polarisation reaches 1 per μm at 1.16 eV, and at 1.26 eV all of them do, a spread of 0.10 eV. By axis, it is first reached at 1.16 eV across c and 1.26 eV along c.", "Up to 8 eV, the mean ε₂, smoothed by 0.1 eV, has peaks of 9.7 at 2.5 eV, 11 at 3.6 eV and 11 at 6.1 eV.", "Light of 589 nm lies above the direct gap, so the index there is the real part of a complex one, which we haven't tested and which can change fast with the wavelength. The mean index doesn't rise from 656 nm to 486, where it is 3.54 and 3.24, so it has no Abbe number.", "Sunlight (AM1.5G) offers 58.6 mA/cm² above the band gap of 0.74 eV, of which a film 500 nm thick on a mirror, with no reflection at its front, absorbs 41.3 by direct transitions. With only the radiative loss of a perfect absorber with that gap, a film's efficiency would be 17.0%. With so indirect a gap a real film also absorbs with a phonon's help, as silicon does, and could be far more efficient.", "Spin–orbit coupling, which is left out, narrows the least direct gap by 0.17 eV, and may move the onsets by as much.", "The onsets share the error of HSE06's gap. In our tests on 27 semiconductors to which it gave under 1 eV, HSE06 missed the measured gap by 0.2 eV on average.", "The remaining notes are on the crystal's structure and ground state.", "At its size, the gap in r²SCAN+rVV10 is typically 20 to 40% too narrow, by our tests, and can be under half the real one."]}, "run_times": {"this_property": ["HSE06 single point with band energies (4 atoms, 108 k-points, bands at 1 k-point): 10 s on 16 vCPUs (AMD EPYC).", "r²SCAN+rVV10 single point with independent-particle optics (4 atoms, 256 k-points, 65 bands, k·p interpolation between the k-points): 30 s on 4 vCPUs (AMD EPYC).", "r²SCAN+rVV10 single point with independent-particle optics (4 atoms, 256 k-points, 1 k-point for the optics, 25 empty bands): 11 s on 4 vCPUs (AMD EPYC).", "Together these used 5.4 vCPU-minutes."]}}